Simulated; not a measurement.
{"formula": "Cs2AgInCl6", "space_group": "Fm-3m", "property": "the gap's shift by zero-point motion and by warming, and its slope", "method": {"name": "the gap with temperature, starting from the crystal as relaxed in r²SCAN+rVV10", "program": "VASP 6.6.1; our DFT code; the learned potential PET-OMAD; the learned potential PET-MAD", "settings": {"functional": "r2SCAN"}, "run_in": "r²SCAN", "in_general": "Second-order perturbation theory (Allen, Heine and Cardona, non-adiabatic) shifts the ground state's band edges by PBEsol's or r²SCAN's harmonic phonons, corrected for long polar waves. Thermal expansion comes from a learned potential, which relaxes the crystal itself, and its effect from the ground state's method. Anharmonicity, spin–orbit coupling and excitons are omitted. PBE's zero-point shifts mostly lie within 25% of measured ones (Miglio and others, 2020), and slopes are usually too gentle. A run that names no functional takes r²SCAN where the tool allows that for the crystal, and otherwise PBEsol. In our tests on 15 crystals, r²SCAN's zero-point shifts were 40% over measured ones at the median. PBEsol's shifts are ABINIT's or Quantum ESPRESSO 7.5's, with our own pseudopotentials. r²SCAN's are VASP's, from displaced supercells. Our scripts join the sums and work out α, the expansion, supercells' force constants and, outside ABINIT, the longest waves."}, "structure": {"cell": {"a": 10.423}, "sites": [["Cs", "8c", 0.25, 0.25, 0.25], ["Ag", "4a", 0, 0, 0], ["In", "4b", 0.5, 0.5, 0.5], ["Cl", "24e", 0.2576, 0, 0]], "relaxed_in": "r²SCAN+rVV10", "starting_structure": "a measured one from the Crystallography Open Database"}, "values": {"zero-point_shift_of_the_gap_with_r²SCAN's_phonons_in_meV": null, "shift_of_the_gap_at_300_K_from_the_static_crystal's_with_r²SCAN's_phonons_in_meV": null, "change_of_the_gap_with_temperature_near_300_K_with_r²SCAN's_phonons_in_meV/K": null, "change_of_the_gap_with_temperature_near_300_K_at_a_fixed_lattice_with_r²SCAN's_phonons_in_meV/K": null, "zero-point_shift_of_the_gap_at_a_fixed_lattice_with_r²SCAN's_phonons_in_meV": null, "shift_of_the_gap_at_300_K_at_a_fixed_lattice_with_r²SCAN's_phonons_in_meV": null, "band_gap_at_300_K_with_r²SCAN's_phonons_in_eV": null, "Fröhlich_coupling_α_of_the_more_strongly_coupled_carrier_with_r²SCAN's_phonons": null}, "notes_on_the_results": {"notes": ["The gap with temperature, by the non-adiabatic theory of Allen, Heine and Cardona in VASP, with r²SCAN's electrons and harmonic phonons in the ground state's own cell: not settled. The phonons were calculated in one supercell, of 40 atoms and with one wave vector for its electrons, and interpolated to a mesh of 12×12×12, with a correction for longer polar waves. Halving that mesh moves the shifts at 0 and 300 K by 55 and 3 meV, and the slope by 0.28 meV/K, which is too much to trust them. What was calculated follows, but may be far off, and counts as no value. Between the ground state's band edges this calculation has a gap of 1.51 eV.", "At a fixed lattice, zero-point motion moves the valence edge (at Γ) by +124 meV and the conduction edge (at Γ) by −49, and so the gap by −172. At 300 K these are +201, −36 and −237 meV.", "For comparison, the long-range field of polar phonons alone would bind a hole by 99 meV (α = 4.6, with ⟨√m⟩² = 1.2 electron masses), and an electron by 49 meV (α = 2.3, with ⟨√m⟩² = 0.3 electron masses). That is Fröhlich's αħω, with ε∞ = 3.4, ε₀ = 7.8 and a mean polar phonon of 21 meV. The Born charges and ε∞ are by perturbation theory in our DFT code, with r²SCAN.", "The phonons' mean energy is 15 meV. The atoms' root mean square displacements along one axis at 0 and 300 K are, in pm: Cl 6.7 and 15.9; Ag 4.6 and 12.3; In 3.9 and 10.3; Cs 5.1 and 15.6.", "The thermal expansion is by the quasi-harmonic approximation to first order, in the learned potential PET-OMAD, on a structure that the potential relaxed and DFT didn't. Put on the ground state's own cell, it changes the volume by +0.67% at 0 K and +2.74% at 300 K. In r²SCAN+rVV10 that moves the gap by +8 and +32 meV, with a slope of +0.099 meV/K near 300 K. A second learned potential, PET-MAD, gives its own expansion, likewise of a structure that it relaxed, by which the gap in r²SCAN+rVV10 moves by +10 and +43 meV, with a slope of +0.134 meV/K. Such potentials' expansions are typically 10 to 20% off measurement.", "In all, the gap lies −164 meV from the static crystal's at 0 K, and −205 meV at 300 K. Near 300 K it changes by −0.307 meV/K: −0.406 by vibrations and +0.099 by expansion. With r²SCAN+rVV10's static gap of 1.54 eV, that leaves 1.33 eV at 300 K. None of these shifts is settled.", "The phonons were calculated in one supercell, of 40 atoms and with one wave vector for its electrons, and interpolated to a mesh of 12×12×12, with a correction for longer polar waves. Halving that mesh moves the shifts at 0 and 300 K by 55 and 3 meV, and the slope by 0.28 meV/K, which is too much to trust them. The sum's broadening, of 20 meV, makes the polar phonons' part of the slope a tenth or two too steep."], "on_the_method": {"caveats": ["A second learned potential, PET-MAD, gives its own expansion, likewise of a structure that it relaxed, by which the gap in r²SCAN+rVV10 moves by +10 and +43 meV, with a slope of +0.134 meV/K. Such potentials' expansions are typically 10 to 20% off measurement."]}}, "run_times": {"this_calculation": ["Our DFT code, r²SCAN single point (10 atoms, 4×4×4 k-mesh): 7 s on 4 vCPUs (Intel Xeon).", "Our DFT code, r²SCAN DFPT permittivity and Born charges with their ground state (10 atoms, 4×4×4 k-mesh, 4×4×4 k-mesh for the density and further k-points of its own for the field's response): 37 s on 4 vCPUs (Intel Xeon).", "The learned potential PET-OMAD, relaxation, and quasi-harmonic phonons in supercells (10-atom unit cell): 35 s on 4 vCPUs (Intel Xeon).", "Our DFT code, r²SCAN+rVV10 single point, 7 runs (10 atoms, 5×5×5 k-mesh): 7 to 14 s each on 4 vCPUs, summing to 75 s.", "Our DFT code, r²SCAN+rVV10 single point with band energies, 7 runs (10 atoms, 3×3×3 k-mesh, bands at 8 k-points): 9 to 17 s each on 4 vCPUs (Intel Xeon), summing to 85 s.", "The learned potential PET-MAD, relaxation, and quasi-harmonic phonons in supercells (10-atom unit cell): 36 s on 4 vCPUs (Intel Xeon)."]}}